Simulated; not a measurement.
{"formula": "In7S10", "space_group": "R32", "property": "band gap under pressure", "method": {"name": "r²SCAN+rVV10, from cells of slightly less and more volume with the shape and atoms relaxed, at 0 K", "program": "dft", "known_error": "In our tests of r²SCAN on nine mostly stiff crystals without moments, the gap's dE/d ln V was on average 1.0 eV from the measured one and its dE/dP 7 meV per GPa, though a soft crystal's error per GPa can be many times that."}, "notes": ["The remaining notes are on the crystal's structure and ground state.", "The gap in r²SCAN+rVV10 is typically 20 to 30% too narrow, by our tests."], "caution": "Some of these results are doubtful; see the notes after them.", "values": {"gap_slope_with_pressure_meV_per_GPa": 5.1, "gap_slope_with_log_volume_eV": -0.1, "least_direct_gap_slope_with_log_volume_eV": -0.11, "hydrostatic_bulk_modulus_GPa": 20.5}, "structure": {"cell": {"a": 13.329, "c": 17.435}, "sites": [["In", "6c", 0, 0, 0.0782], ["In", "18f", -0.0034, 0.5718, 0.7475], ["In", "18f", 0.0937, 0.8954, 0.27], ["S", "6c", 0, 0, 0.3274], ["S", "9d", 0.3963, 0, 0], ["S", "9e", 0.8336, 0, 0.5], ["S", "18f", 0.0342, 0.5759, 0.3948], ["S", "18f", 0.0482, 0.1934, 0.1324]], "relaxed_in": "r²SCAN+rVV10", "starting_structure": "a guess, made by putting other elements into another crystal's structure, and relaxing or resizing it with learned potentials"}, "ground_state": {"method": "r²SCAN+rVV10", "program": "dft", "energy_above_hull_meV_per_atom": 64, "band_gap_eV": 2.05, "magnetic_order": "none"}, "notes_on_the_results": {"notes": ["With 2% less and more volume (steps of 0.02 in ln V), and the shape and atoms relaxed, the pressure changes by +0.44 and −0.38 GPa, which is a bulk modulus of 20.5 GPa. Each 1% of volume changes a by 0.42% and c by 0.16%.", "The r²SCAN+rVV10 gap changes by +2 meV when squeezed and by −3 meV when stretched, so dE/d ln V is −0.10 eV and dE/dP is 5.1 meV per GPa.", "The least direct gap changes by +1 meV when squeezed and by −3 meV when stretched, so its dE/d ln V is −0.11 eV and its dE/dP is 5.5 meV per GPa. The two sides differ, so that slope is rough.", "A slope of under 1 eV in the volume is within the method's error, so even its sign is unsure."]}, "run_times": {"this_property": ["r²SCAN+rVV10 relaxation in a fixed cell, 5 runs (34 atoms, 54 k-points): from 39 s (3 steps) to 75 s (5 steps) on 16 vCPUs (AMD EPYC), summing to 4.9 min.", "r²SCAN+rVV10 single point with band energies, 3 runs (34 atoms, 3×3×3 k-mesh, bands at 23 k-points): 26 to 30 s each on 16 vCPUs (AMD EPYC), summing to 85 s.", "Together these used 1.7 vCPU-hours."]}}